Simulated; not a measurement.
{"formula": "BaIn2O4", "space_group": "P2_1/m", "property": "point defect", "of": {"defect": "In on Ba's site"}, "method": {"name": "r²SCAN supercell at one k-point, searched from several starting structures in PBEsol, corrected for its size, and set against HSE06's band edges", "program": "VASP 6.6.1, with our DFT code for the band edges and the permittivity, and pydefect 0.10.1 for the correction"}, "notes": ["Charges from +1 to −1 were calculated, in a supercell of 70 atoms whose images lie 10.2 Å apart. There, at one mean-value k-point, away from Γ, VASP relaxed eleven defect structures with PBEsol, and then, with r²SCAN, the best at each charge that the defect held. A relaxation stops, often at its first step in the second functional, once it is predicted to gain under 4 meV more in the first or 8 meV in the second, and that gain is counted. One that runs out of steps may have up to 50 meV left. The size correction (after Kumagai and Oba) uses a static permittivity of 10.5 to 13.6 by axis.", "The remaining notes are on the crystal's structure and ground state.", "The gap in r²SCAN is typically 20 to 30% too narrow, by our tests."], "caution": "Some of these results are doubtful; see the notes after them.", "structure": {"cell": {"a": 6.379, "b": 4.352, "c": 8.09, "beta": 101.19}, "sites": [["Ba", "2e", 0.2315, 0.25, 0.4267], ["In", "2e", 0.3457, 0.25, 0.8684], ["In", "2e", 0.8442, 0.25, 0.8883], ["O", "2e", 0.0396, 0.25, 0.6946], ["O", "2e", 0.1454, 0.25, 0.0702], ["O", "2e", 0.5593, 0.25, 0.6895], ["O", "2e", 0.6376, 0.25, 0.0693]], "relaxed_in": "r²SCAN", "starting_structure": "a calculated one from the Open Quantum Materials Database"}, "values": {"host_band_gap_eV": 3.7, "stable_charges": [1, -1], "further_charges_may_be_stable": true, "transition_levels": [{"charges": "+1/-1", "above_valence_band_eV": 2.66, "below_conduction_band_eV": 1.04}], "formation_energy_with_fermi_level_at_valence_band_top_eV": {"+1": -0.72, "0": 1.96, "-1": 4.59}, "formation_energy_with_fermi_level_in_mid_gap_eV": 1.13, "growth_for_these_energies": {"favours_the_defect": "most", "chemical_potentials_from_elements_at_0_K_eV": {"In": 0.0, "Ba": -2.85}, "in_equilibrium_with": ["elemental In", "solid In₂O₃ from the Materials Project"]}, "opposite_growth": {"chemical_potentials_from_elements_at_0_K_eV": {"In": -3.11, "Ba": -4.58}, "in_equilibrium_with": ["O₂ gas at 1000 K and 1 bar", "solid Ba₃In₂O₆ from the Materials Project"], "adds_to_formation_energy_eV": 1.38}, "capture_of_a_carrier": {"charge_before": -1, "captures": "hole", "zero_phonon_line_eV": 2.63, "relaxation_energy_eV": 1.11, "mean_phonon_energy_meV": 34, "huang_rhys_factor": 32.9, "classical_barrier_to_nonradiative_capture_eV": 0.52, "emission_peak_if_radiative_eV": 1.52, "emission_width_at_300_K_eV": 0.6}}, "ground_state": {"method": "r²SCAN", "program": "our DFT code", "energy_above_hull_meV_per_atom": 0, "magnetic_order": "none"}, "notes_on_the_results": {"notes": ["Aligned by the mean electrostatic potential, HSE06's valence-band top lies 0.72 eV below r²SCAN's, and its conduction-band bottom 0.21 eV above r²SCAN's, whose gap is 2.78 eV with the supercell's settings. Unless it is said below, a deep level stays put while those edges move, so its depth changes by that edge's shift.", "The level (+1/−1) takes more than one electron at once, but there the charge 0 lies 0.03 eV higher, so near that a negative U isn't shown.", "At a charge of +1, it has 5 O at 2.14 to 2.92 Å, where Ba had 7 O at 2.68 to 2.83 Å (of which 2 O are now 3.33 to 3.37 Å away), and lies 0.6 Å off the site, and one O atom has moved 0.9 Å towards the defect's site. At a charge of −1, it has 4 O at 2.48 to 2.90 Å, where Ba had 7 O at 2.68 to 2.83 Å (of which 3 O are now 3.03 to 3.16 Å away).", "At a charge of −1 the defect can capture a hole from the valence-band top, which frees 2.63 eV. The atoms then move, by 6.4 amu^½ Å in mass-weighted distance, and give 1.11 eV to phonons, so the emission peaks at 1.52 eV. Of that relaxation, 0.30 eV is the correction for the cell's size, mostly for the ions' polarisation beyond it. The motion and its forces are only those within the cell. By the forces that set off that motion, the phonons' mean energy is 34 meV, and so the Huang–Rhys factor is 33. That makes the band 0.45 eV wide at half its height in the cold, and 0.60 eV at 300 K. The two states' parabolas cross 0.52 eV up, which is the classical barrier to capture without light. Any error in HSE06's gap passes into these energies. This capture is at the level (0/−1), 2.63 eV above the valence-band top and 1.08 eV below the conduction-band bottom. That isn't among the levels above, since the state at a charge of 0 misses being stable by 0.03 eV where it comes nearest. In that state, with one unpaired electron and 43% of the atoms' spin on one In, it has 4 O at 2.27 to 2.81 Å, where Ba had 7 O at 2.68 to 2.83 Å (of which 3 O are now 3.19 to 3.37 Å away), and lies 0.6 Å off the site. Stiff modes rule the phonons' mean energy, so the Huang–Rhys factor is a lower bound. The hole is taken from its band's edge, though by this method it first traps itself in this crystal, by 0.34 eV, which would lower the zero-phonon line by as much. In our tests in GaN, this method's emission peaks were 0.15 to 0.9 eV too low.", "O₂ is taken as no richer than at 1000 K and 1 bar, and all else is at 0 K. With the Fermi level less than 0.72 eV above the valence-band top its energy is below zero, so it would form until it had pushed the Fermi level back.", "Only the nearest neighbours are listed, so longer bonds may be left out. HSE06 often makes so wide a gap too narrow, by a few tenths of an eV or, in the widest, by over 2 eV, so levels may lie further from one edge or both than is given, and one just inside the true gap may be missed. The edges' error also passes into the formation energies of charged states, and of those with a shallow or localised carrier."], "on_the_method": {"known_error": "This sort of defect wasn't checked systematically, but donors' levels deeper than 0.1 eV were 0.4 eV from measured ones on average, and anion vacancies' 0.6 eV; formation energies were 0.5 eV off for Schottky and Frenkel pairs, nearly all in halides, and a like calculation of neutral oxygen vacancies was 0.8 eV off."}}, "run_times": {"this_property": ["Our DFT code, r²SCAN single point (14 atoms, 48 k-points): 9 s on 4 vCPUs (AMD EPYC).", "Our DFT code, HSE06 single point with band energies (14 atoms, 50 k-points, bands at 1 k-point): 73 s on 16 vCPUs (AMD EPYC).", "Our DFT code, r²SCAN single point with band energies (14 atoms, 80 k-points, bands at 4 k-points): 11 s on 4 vCPUs (AMD EPYC).", "Our DFT code, r²SCAN DFPT Γ-point phonons, permittivity and Born charges with their ground state (14 atoms, 72 k-points, further k-points of its own for the field's response): 38 s on 16 vCPUs (AMD EPYC).", "pydefect, finite-size charge corrections, 11 runs: 2 to 3 s each on 4 vCPUs (AMD EPYC), summing to 25 s.", "Its runs, timed or not, include those on the perfect crystal, and any on an element, but not those behind its hull of competing phases."]}}